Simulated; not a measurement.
{"formula": "Sr2ZnO3", "space_group": "C2/c", "property": "band gap's change with temperature", "method": {"name": "the non-adiabatic theory of Allen, Heine and Cardona, with r²SCAN's electrons and harmonic phonons from displaced atoms in a supercell", "program": "VASP 6.6.1, with our DFT code for the Born charges, the electronic permittivity and the expansion's effect on the gap; UPET 0.3.1 for the learned potentials; phonopy 4.13.0 to test the phonons; and our own scripts for the force constants, the longest polar waves, Fröhlich's estimate and the expansion", "known_error": "In our tests on tetrahedral group IV, III–V and II–VI semiconductors, 12 slopes near 300 K were typically 12% off measurement, mostly too gentle, and 15 zero-point shifts 40% off (most against the values in Miglio et al., arXiv:2011.12765), mostly too large in size, but other crystals may err far more: in LiH the method missed nearly all of the gap's measured fall from 0 to 300 K."}, "notes": ["Each shift, and each change of the cell, is from the static crystal, whose atoms are at rest. A band edge's shift is positive upward in energy. The edges' wave vectors are the ground state's, and a real or warm crystal may order its valleys otherwise. Excitons, spin–orbit coupling and the phonons' anharmonicity are left out.", "The thermal expansion is by the quasi-harmonic approximation to first order, in the learned potential PET-OMAD, on a structure that the potential relaxed and DFT didn't. Its strains are put on the cell that is given, and DFT gives their effect on the gap.", "Such potentials' expansions are typically 10 to 20% off measurement, and sometimes far more, and they often err on which axis expands more.", "The phonons were calculated in one supercell, of 72 atoms and with one wave vector for its electrons, and interpolated to a mesh of 14×14×6, with a correction for longer polar waves.", "A broadening of the levels by 20 meV leaves the polar phonons' part of the slope unsure by about 20%, and usually too steep.", "Fröhlich's binding, αħω, is what the field of the polar phonons alone would give a carrier at its band edge, and is only for comparison. Its mass is the square of the mean of √m over directions and over the edge's bands, a polar phonon's energy from the edge.", "The remaining notes are on the crystal's structure and ground state.", "The gap in r²SCAN is typically 20 to 30% too narrow, by our tests."], "caution": "Some of these results are doubtful; see the notes after them.", "values": {"slope_at_300_K_meV_per_K": null, "zero_point_shift_meV": null, "shift_at_300_K_meV": null, "change_from_0_to_300_K_meV": null, "band_gap_at_300_K_in_r²SCAN_eV": null, "by_vibrations_at_a_fixed_lattice": {"slope_at_300_K_meV_per_K": -0.75, "zero_point_shift_meV": -420, "shift_at_300_K_meV": -539}, "valence_edge_at_a_fixed_lattice": {"at": "Γ", "slope_at_300_K_meV_per_K": 0.37, "zero_point_shift_meV": 268, "shift_at_300_K_meV": 323}, "conduction_edge_at_a_fixed_lattice": {"at": "Γ", "slope_at_300_K_meV_per_K": -0.38, "zero_point_shift_meV": -152, "shift_at_300_K_meV": -216}, "frohlich_coupling": {"hole": 5.5, "electron": 2.0}, "frohlich_binding_meV": {"hole": 299, "electron": 108}, "frohlich_mass_m_e": {"hole": 3.0, "electron": 0.38}, "mean_electronic_permittivity": 3.7, "mean_static_permittivity": 14.9, "mean_polar_phonon_meV": 53, "mean_phonon_meV": 32, "rms_displacement_along_one_axis_pm": {"O": {"0 K": 6.2, "300 K": 9.9}, "Zn": {"0 K": 4.0, "300 K": 7.8}, "Sr": {"0 K": 4.0, "300 K": 8.7}}}, "structure": {"cell": {"a": 5.595, "b": 10.889, "c": 11.906, "beta": 93.97}, "sites": [["Sr", "8f", 0.2325, 0.1045, 0.4255], ["Sr", "8f", 0.2311, 0.2086, 0.8481], ["Zn", "8f", 0.2214, 0.4953, 0.3384], ["O", "4e", 0, 0.6066, 0.25], ["O", "4e", 0, 0.9872, 0.25], ["O", "8f", 0.1753, 0.3208, 0.3694], ["O", "8f", 0.2223, 0.0998, 0.0281]], "relaxed_in": "r²SCAN", "starting_structure": "a calculated one from the Alexandria database"}, "ground_state": {"method": "r²SCAN", "program": "our DFT code", "energy_above_hull_meV_per_atom": 10, "band_gap_eV": 3.14, "magnetic_order": "none"}, "notes_on_the_results": {"notes": ["The expansion changes the volume by +0.74% at 0 K and +1.49% at 300 K, by which temperature it has changed a by +0.50%, b by +0.32% and c by +0.67%.", "That would move the gap by −33 meV at 0 K and −63 meV at 300 K, with a slope of −0.160 meV/K.", "A check by a second learned potential gave no usable result.", "With that expansion the gap's shifts at 0 and 300 K would be −454 and −603 meV, with a slope of −0.911 meV/K. Those totals are too unsure to be among the values, and the shifts at a fixed lattice aren't those of a real crystal.", "Halving that mesh moves the shifts at 0 and 300 K by 32 and 23 meV, and the slope by 0.04 meV/K.", "A hole couples so strongly that it may well trap itself, which this theory leaves out.", "In VASP's runs for the vibrations, the gap between the wave vectors of the ground state's edges is 3.14 eV before any shift."]}, "run_times": {"this_property": ["Our DFT code, r²SCAN single point (24 atoms, 30 k-points): 15 s on 4 vCPUs (Intel Xeon).", "Our DFT code, r²SCAN single point, 4 runs (24 atoms, 147 k-points): 12 to 16 s each on 16 vCPUs (Intel Xeon), summing to 55 s.", "Our DFT code, r²SCAN DFPT permittivity and Born charges with their ground state (24 atoms, 30 k-points, 48-point k-mesh for the field's response in a reduced basis): 3.2 min on 16 vCPUs (Intel Xeon).", "The learned potential PET-OMAD, relaxation, and quasi-harmonic phonons in supercells (24-atom unit cell): 3.1 min on 16 vCPUs (AMD EPYC).", "Our DFT code, r²SCAN single point with band energies, 4 runs (24 atoms, 30 k-points): from 14 s to 19 s (both of those: bands at 39 k-points) on 16 vCPUs (Intel Xeon), summing to 63 s.", "Our DFT code, r²SCAN single point with band energies (24 atoms, 30 k-points, bands at 8 k-points): 20 s on 4 vCPUs (AMD EPYC).", "The learned potential PET-MAD, relaxation, and quasi-harmonic phonons in supercells (24-atom unit cell): 4.3 min on 16 vCPUs (AMD EPYC).", "The learned potential PET-OMat, relaxation, and quasi-harmonic phonons in supercells (24-atom unit cell): 2.8 min on 16 vCPUs (AMD EPYC)."]}}